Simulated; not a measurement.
{"formula": "ZrS3", "space_group": "P2_1/m", "property": "point defect", "of": {"defect": "P on S's site", "site": ["S", "2e", 0.0274, 0.25, 0.8285]}, "method": {"name": "DD-RSH-CAM supercell at one k-point, with the atoms held where r²SCAN+rVV10 left them after a search in PBEsol, and corrected for its size", "program": "VASP 6.6.1, with our DFT code for the band gap and the permittivities, and pydefect 0.10.1 for the correction", "known_error": "Four deep acceptors' levels were 0.4 to 1.2 eV deeper than measured."}, "notes": ["Charges from +3 to −1 were calculated, in a supercell of 48 atoms whose images lie 9.8 Å apart. There, at one mean-value k-point, away from Γ, VASP relaxed 16 defect structures with PBEsol, and then, with r²SCAN+rVV10, the best at each charge that the defect held. A relaxation stops, often at its first step in the second functional, once it is predicted to gain under 4 meV more in the first or 8 meV in the second, and that gain is counted. One that runs out of steps may have up to 50 meV left. The size correction (after Kumagai and Oba) uses a static permittivity of 6.0 to 15.4 by axis. Of three sites it is on the one that is lowest at a charge of −1, by 0.03 and 0.73 eV in PBEsol. Its other charges were started only there, and on another site its levels may differ.", "Only the nearest neighbours are listed, so longer bonds may be left out.", "The remaining notes are on the crystal's structure and ground state.", "The gap in r²SCAN+rVV10 is typically 20 to 30% too narrow, by our tests."], "caution": "Some of these results are doubtful; see the notes after them.", "structure": {"cell": {"a": 5.147, "b": 3.637, "c": 9.014, "beta": 97.38}, "sites": [["Zr", "2e", 0.2153, 0.25, 0.3453], ["S", "2e", 0.0274, 0.25, 0.8285], ["S", "2e", 0.626, 0.25, 0.8317], ["S", "2e", 0.7375, 0.25, 0.4456]], "relaxed_in": "r²SCAN+rVV10", "starting_structure": "a calculated one from the Materials Project"}, "values": {"host_band_gap_eV": 2.24, "stable_charges": [3, 2, 1, 0, -1], "transition_levels": [{"charges": "+3/+2", "above_valence_band_eV": 0.53, "below_conduction_band_eV": 1.7}, {"charges": "+2/+1", "above_valence_band_eV": 0.65, "below_conduction_band_eV": 1.58}, {"charges": "+1/0", "above_valence_band_eV": 1.34, "below_conduction_band_eV": 0.9}, {"charges": "0/-1", "above_valence_band_eV": 1.46, "below_conduction_band_eV": 0.77}]}, "ground_state": {"method": "r²SCAN+rVV10", "program": "our DFT code", "energy_above_hull_meV_per_atom": 0, "magnetic_order": "none"}, "notes_on_the_results": {"notes": ["VASP then ran DD-RSH-CAM on five of the defect's structures and on the perfect cell, with the atoms held. Those are the states that were stable in r²SCAN or might become so, and the hybrid hasn't tested any other charge. The valence-band top is the perfect cell's highest level, moved by r²SCAN's step from its k-point to the true top, and the gap of 2.2 eV is DD-RSH-CAM's by our DFT code. DD-RSH-CAM's share of exact exchange falls from 100% at short range to 14% at long range, which is the inverse of the crystal's electronic permittivity, and is half way between at 0.4 Å. Where a band edge is made of d levels whose shell isn't full, DD-RSH-CAM's gap can be far too wide: by 1 to 3 eV in the monoxides from MnO to NiO (Liu et al., 2020, J. Phys.: Condens. Matter 32, 015502). In our tests it is 0.7 eV too wide in TiO₂, whose shell is empty, and in LiCoO₂, whose cobalt has no moment, it is 6.5 eV where HSE06 gives 4.2.", "As the Fermi level rises through the gap, the defect's charge goes from +3 to +2, then +1, then 0, then −1. (+3/+2) lies 0.53 eV above the valence-band top and 1.70 eV below the conduction-band bottom. (+2/+1) lies 0.65 eV above the valence-band top and 1.58 eV below the conduction-band bottom. (+1/0) lies 1.34 eV above the valence-band top and 0.90 eV below the conduction-band bottom. (0/−1) lies 1.46 eV above the valence-band top and 0.77 eV below the conduction-band bottom.", "Counting from the valence-band top, the study from r²SCAN+rVV10's energies, in HSE06's gap of 2.0 eV, has (+3/+2) at 0.20 eV; (+2/+1) at 0.48 eV; (+1/0) at 1.00 eV; (0/−1) at 1.26 eV. That puts (+3/+2) 1.79 eV, (+2/+1) 1.51 eV, (+1/0) 0.98 eV and (0/−1) 0.72 eV below HSE06's conduction-band bottom.", "At a charge of −1, it has 1 S at 2.13 Å and 2 Zr at 2.58 Å, where S had 1 S at 2.07 Å and 2 Zr at 2.61 Å. At a charge of 0, with one unpaired electron and 47% of the atoms' spin on one P, it has 1 S at 2.07 Å, where S had 1 S at 2.07 Å. At a charge of +1, it has 2 S at 2.09 to 2.18 Å, where S had 1 S at 2.07 Å, and lies 0.7 Å off the site, and one S atom has moved 0.8 Å towards the defect's site. At a charge of +2, with one unpaired electron and 46% of the atoms' spin on one P, it has 2 S at 2.05 to 2.13 Å, where S had 1 S at 2.07 Å, and lies 0.8 Å off the site, and one S atom has moved 0.7 Å towards the defect's site. At a charge of +3, it has 3 S at 2.08 to 2.23 Å, where S had 1 S at 2.07 Å, and lies 1.2 Å off the site, and one S atom has moved 0.7 Å towards the defect's site.", "The charges +2 and 0 are stable by 0.06 eV at most, which is within this method's error, so they may not all be stable."]}, "run_times": {"this_property": ["Our DFT code, r²SCAN DFPT permittivity and Born charges with their ground state (8 atoms, 96 k-points, 96-point k-mesh for the density and further k-points of its own for the field's response): 12 s on 16 vCPUs (AMD EPYC).", "Our DFT code, RPA@r²SCAN dielectric matrix at one q-point with its ground state (8 atoms, 4 k-points, 698 empty bands, 150 eV screening cutoff): 10 s on 16 vCPUs (AMD EPYC).", "Our DFT code, DD-RSH-CAM single point (8 atoms, 96 k-points): 78 s on 16 vCPUs (Intel Xeon).", "Our DFT code, DD-RSH-CAM's screened stand-in single point with band energies (8 atoms, 96 k-points, bands at 3 k-points): 61 s on 16 vCPUs (AMD EPYC).", "Our DFT code, r²SCAN single point, 2 runs (8 atoms): 8 s (60 k-points) and 21 s (210 k-points) on 4 vCPUs (Intel Xeon).", "Our DFT code, r²SCAN single point with band energies, 4 runs (8 atoms): from 9 s (60 k-points, bands at 125 k-points) to 20 s (120 k-points, bands at 4 k-points) on 4 vCPUs (Intel Xeon), summing to 58 s.", "Our DFT code, HSE06 single point with band energies (8 atoms, 96 k-points, bands at 3 k-points): 46 s on 16 vCPUs (AMD EPYC).", "Our DFT code, r²SCAN DFPT Γ-point phonons, permittivity and Born charges with their ground state (8 atoms, 96 k-points, 96-point k-mesh for the density and further k-points of its own for the field's response): 16 s on 16 vCPUs (AMD EPYC).", "pydefect, finite-size charge corrections, 21 runs: 1 to 2 s each on 4 vCPUs, summing to 38 s.", "Its runs, timed or not, include those on the perfect crystal, and the semilocal search for the defect's structures."]}}